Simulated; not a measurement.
{"formula": "C12H4O2S5", "space_group": "P-1", "property": "electric field gradients and quadrupole couplings", "method": {"name": "r²SCAN+rVV10", "program": "dft", "known_error": "In our tests on 74 crystals, 83 quadrupole couplings of various elements lay typically 10% from the measured ones, and within 25% four times in five, though small ones can be far off."}, "notes": ["The gradients are for atoms at rest. Vzz is the tensor's principal value of largest size. A coupling is the size of eQVzz/h, for the isotope's tabulated quadrupole moment Q (Stone, IAEA, INDC(NDS)-0833, 2021). A site's number counts its element's sites in the structure's order.", "Our tests had no ²H. Where water or a CH₃, NH₃ or NH₄ group turns, a measured coupling is an average, and can be far smaller."], "caution": "Some of these results are doubtful; see the notes after them.", "structure": {"cell": {"a": 7.168, "b": 7.641, "c": 10.747, "alpha": 90.34, "beta": 86.43, "gamma": 85.2}, "sites": [["C", "2i", 0.1276, 0.4275, 0.3663], ["C", "2i", 0.149, 0.253, 0.3965], ["C", "2i", 0.1881, 0.149, 0.2879], ["C", "2i", 0.1932, 0.2431, 0.1785], ["C", "2i", 0.22, 0.1355, 0.0678], ["C", "2i", 0.2334, 0.9572, 0.091], ["C", "2i", 0.2658, 0.8552, 0.9812], ["C", "2i", 0.2729, 0.9606, 0.8745], ["C", "2i", 0.3028, 0.8601, 0.7632], ["C", "2i", 0.3217, 0.68, 0.7865], ["C", "2i", 0.3574, 0.5739, 0.6782], ["C", "2i", 0.3648, 0.6758, 0.574], ["H", "2i", 0.1017, 0.5402, 0.4275], ["H", "2i", 0.1364, 0.2041, 0.4907], ["H", "2i", 0.3779, 0.432, 0.6773], ["H", "2i", 0.3893, 0.634, 0.4779], ["O", "2i", 0.0499, 0.8386, 0.2957], ["O", "2i", 0.3926, 0.8381, 0.2934], ["S", "2i", 0.1513, 0.4624, 0.2088], ["S", "2i", 0.2172, 0.9211, 0.2546], ["S", "2i", 0.2433, 0.1817, 0.9119], ["S", "2i", 0.2995, 0.6335, 0.9442], ["S", "2i", 0.3286, 0.8974, 0.6059]], "relaxed_in": "r²SCAN+rVV10", "starting_structure": "a measured one from the Crystallography Open Database"}, "values": {"sites": {"C1": {"Vzz_1e21_V_per_m2": -2.25, "asymmetry": 0.39}, "C2": {"Vzz_1e21_V_per_m2": 2.07, "asymmetry": 0.56}, "C3": {"Vzz_1e21_V_per_m2": 1.44, "asymmetry": 0.82}, "C4": {"Vzz_1e21_V_per_m2": -1.5, "asymmetry": 0.11}, "C5": {"Vzz_1e21_V_per_m2": -1.5, "asymmetry": 0.34}, "C6": {"Vzz_1e21_V_per_m2": 1.33, "asymmetry": 0.32}, "C7": {"Vzz_1e21_V_per_m2": -1.19, "asymmetry": 0.8}, "C8": {"Vzz_1e21_V_per_m2": 1.44, "asymmetry": 0.77}, "C9": {"Vzz_1e21_V_per_m2": -1.12, "asymmetry": 0.95}, "C10": {"Vzz_1e21_V_per_m2": -1.83, "asymmetry": 0.65}, "C11": {"Vzz_1e21_V_per_m2": 1.62, "asymmetry": 0.54}, "C12": {"Vzz_1e21_V_per_m2": -2.31, "asymmetry": 0.28}, "H1": {"Vzz_1e21_V_per_m2": 2.95, "asymmetry": 0.08, "isotope": "2H", "quadrupole_coupling_size_MHz": 0.204, "highest_NQR_line_MHz": 0.157}, "H2": {"Vzz_1e21_V_per_m2": 2.86, "asymmetry": 0.07, "isotope": "2H", "quadrupole_coupling_size_MHz": 0.198, "highest_NQR_line_MHz": 0.152}, "H3": {"Vzz_1e21_V_per_m2": 2.9, "asymmetry": 0.08, "isotope": "2H", "quadrupole_coupling_size_MHz": 0.2, "highest_NQR_line_MHz": 0.154}, "H4": {"Vzz_1e21_V_per_m2": 2.95, "asymmetry": 0.07, "isotope": "2H", "quadrupole_coupling_size_MHz": 0.204, "highest_NQR_line_MHz": 0.156}, "O1": {"Vzz_1e21_V_per_m2": 12.1, "asymmetry": 0.07, "Vzz_axis": "towards a neighbouring S", "isotope": "17O", "quadrupole_coupling_size_MHz": 7.48, "highest_NQR_line_MHz": 2.24}, "O2": {"Vzz_1e21_V_per_m2": 12.0, "asymmetry": 0.05, "Vzz_axis": "towards a neighbouring S", "isotope": "17O", "quadrupole_coupling_size_MHz": 7.46, "highest_NQR_line_MHz": 2.24}, "S1": {"Vzz_1e21_V_per_m2": 16.8, "asymmetry": 0.48, "isotope": "33S", "quadrupole_coupling_size_MHz": 28.2, "highest_NQR_line_MHz": 14.6}, "S2": {"Vzz_1e21_V_per_m2": 0.91, "asymmetry": 0.31, "isotope": "33S", "quadrupole_coupling_size_MHz": 1.53, "highest_NQR_line_MHz": 0.776}, "S3": {"Vzz_1e21_V_per_m2": 18.2, "asymmetry": 0.77, "isotope": "33S", "quadrupole_coupling_size_MHz": 30.5, "highest_NQR_line_MHz": 16.7}, "S4": {"Vzz_1e21_V_per_m2": 19.1, "asymmetry": 0.94, "isotope": "33S", "quadrupole_coupling_size_MHz": 32.1, "highest_NQR_line_MHz": 18.2}, "S5": {"Vzz_1e21_V_per_m2": 18.0, "asymmetry": 0.68, "isotope": "33S", "quadrupole_coupling_size_MHz": 30.2, "highest_NQR_line_MHz": 16.2}}}, "ground_state": {"method": "r²SCAN+rVV10", "program": "dft", "energy_above_hull_meV_per_atom": 327, "magnetic_order": "none"}, "notes_on_the_results": {"notes": ["By Löwdin's projections, O1's p orbital along the axis of Vzz holds 1.45 electrons, and the two across it 1.75 each on average; O2's p orbital along the axis of Vzz holds 1.45 electrons, and the two across it 1.75 each on average. These counts move charge from anions to cations, so they compare only between sites with like neighbours, and to about 0.03 electron. In our tests such counts followed large changes of a gradient, but not always those of about 10%.", "Where the asymmetry is near 1, Vzz's sign and axis say little.", "The remaining notes are on the crystal's structure and ground state.", "In our tests on crystals of molecules, so narrow a gap in r²SCAN+rVV10 was typically 25 to 40% narrower than HSE06's, which may itself be too narrow."]}, "run_times": {"this_property": ["r²SCAN+rVV10 single point with electric field gradients (46 atoms, 72 k-points): 22 s on 16 vCPUs (AMD EPYC).", "r²SCAN+rVV10 single point (46 atoms, 72 k-points): 39 s on 16 vCPUs (AMD EPYC).", "Together these used 16 vCPU-minutes."]}}